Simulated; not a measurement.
{"material": "amorphous Nb₅₁Ta₄₉ oxide", "family": "optical oxide films and glasses", "design": {"base": "Ta", "second": "Nb", "second_percent": 51, "third": null, "third_percent": 0, "fourth": null, "fourth_percent": 0}, "nominal_atomic_percent": {"Nb": 14.57, "O": 71.43, "Ta": 14.0}, "method": "One cell of this glass, which learned potentials quenched from the melt and DFT then relaxed. One cell's values scatter about the glass's. Springs kept the hot anions from pairing. So fast a quench leaves more disorder than a real glass has, and the composition may really crystallise or unmix. VASP then calculated the cells in r²SCAN+rVV10 at one k-point, without spin. A learned potential proposes how the ions follow a strain or a field, and directions in which it slides are pinned. That can leave one cell's modulus a fifth too high. The moduli are Voigt's averages, an upper bound. Neighbours are counted within 1.32 times the cation's usual distance to its three nearest anions, and their means are over the cations. The mean bond length averages each kind of bond's median. The formation energy is from the elements' crystals and molecules, with no correction. The electrons' responses are plain r²SCAN's. The spectrum is of independent electrons on a finer mesh, with the empty bands raised by HSE06's shift. Tauc's line is fitted where α is 30,000 to 200,000 per cm, and no gap is given where it ends well below the cells' lowest transitions. The index is at 633 nm, from ε∞ in a finite field, with that spectrum's dispersion.", "check_against_measurements": {"summary": "Against measurements on dense films and bulk glasses of oxides and oxynitrides, this method's mean error, and its root-mean-square error in a change, were: density 1% low and 5% (45 cases); Young's modulus 18% low and 21% (29 cases); index 1% high and 3% (34 cases); dielectric constant κ 3% low and 37% (76 cases); Tauc gap 13% low and 23% (31 cases, and 1 with no value). Over amorphous materials of all sorts, they were 1% high and 2% for 50 bond lengths, and 1% high and 13% for 53 coordination numbers. No formation energy or thermal conductivity was compared.", "properties": {"density": {"bar": "met", "least_change_taken_as_resolved": "12%"}, "Young's modulus": {"bar": "missed, with an error in a change of 21% (23% among films), against a bar of 11% and 64% for predicting no change", "least_change_taken_as_resolved": "26%"}, "refractive index": {"bar": "missed, with an error in a change of 4.1% among films, against a bar of 3.5% and 19% for predicting no change", "least_change_taken_as_resolved": "7%"}, "dielectric constant κ": {"bar": "missed, with an error in a change of 37% (45% among films), against a bar of 15% and 90% for predicting no change", "least_change_taken_as_resolved": "57%"}, "Tauc gap": {"bar": "missed, with an error in a change of 23%, against a bar of 9% and 39% for predicting no change", "least_change_taken_as_resolved": "26%"}, "mean bond length": {"bar": "missed, with an error in a change of 2.7% among films, against a bar of 2% and 22% for predicting no change", "least_change_taken_as_resolved": "4%"}, "mean coordination number": {"bar": "missed, with an error in a change of 13% (15% among films), against a bar of 10% and 69% for predicting no change", "least_change_taken_as_resolved": "17%"}}}, "atoms_in_the_cell": {"Nb": 15, "O": 70, "Ta": 13}, "density_g_per_cm3": 5.363, "youngs_modulus_gpa": 73.904, "mean_coordination": 5.536, "mean_bond_length_angstrom": 1.94, "formation_energy_ev_per_atom": -2.906, "static_dielectric_constant": 19.21, "refractive_index": 2.081, "tauc_gap_ev": 4.044, "bulk_modulus_gpa": 48.096, "shear_modulus_gpa": 29.707, "electronic_dielectric_constant": 4.117, "hse06_gap_between_levels_at_gamma_ev": 4.328, "failures": [], "structure_from_the_learned_potential": {"cubic_cell_side_angstrom": 11.465, "positions_angstrom": {"Nb": [[9.394, 11.423, 1.092], [9.127, 4.845, 2.423], [5.419, 2.935, 5.844], [1.358, 3.77, 2.168], [11.318, 9.798, 2.859], [3.092, 6.058, 7.861], [2.759, 5.129, 11.192], [8.593, 9.141, 5.224], [0.392, 1.168, 4.076], [1.137, 2.145, 10.295], [7.511, 5.874, 6.318], [1.087, 10.287, 11.321], [6.988, 11.409, 7.753], [0.213, 7.637, 8.728], [3.79, 7.956, 10.413]], "O": [[1.78, 3.992, 10.026], [7.264, 8.781, 3.884], [2.862, 4.313, 7.353], [1.213, 5.598, 0.971], [2.094, 7.104, 4.86], [10.52, 2.362, 4.676], [9.111, 4.518, 4.219], [0.809, 10.809, 4.194], [0.398, 3.547, 6.802], [6.907, 6.286, 4.619], [3.739, 2.131, 6.124], [8.048, 0.382, 2.642], [1.685, 2.155, 3.155], [2.901, 9.443, 10.927], [1.236, 1.305, 5.778], [10.79, 11.134, 11.307], [11.34, 5.514, 5.202], [1.297, 10.536, 1.672], [1.305, 6.492, 7.368], [6.568, 8.179, 1.309], [4.554, 4.347, 4.876], [9.654, 7.639, 5.424], [10.697, 0.518, 2.454], [1.86, 0.442, 10.746], [0.178, 8.24, 3.791], [3.187, 3.937, 0.97], [5.707, 8.253, 10.366], [2.216, 6.944, 9.62], [9.153, 7.542, 11.404], [0.44, 9.15, 9.749], [4.261, 7.758, 8.438], [7.23, 7.922, 6.621], [4.208, 5.321, 9.625], [3.7, 6.769, 0.37], [6.352, 6.044, 7.956], [7.506, 2.929, 9.397], [9.817, 10.104, 4.327], [5.749, 9.914, 7.786], [6.076, 2.096, 4.184], [7.992, 3.252, 2.056], [0.071, 8.5, 6.995], [9.756, 5.084, 0.408], [6.93, 4.117, 6.1], [9.321, 2.667, 6.983], [9.2, 5.261, 6.76], [2.153, 1.797, 8.593], [4.66, 6.913, 3.255], [10.957, 1.837, 9.515], [5.524, 3.296, 10.778], [8.097, 10.456, 6.539], [5.856, 1.386, 1.109], [9.803, 4.18, 9.259], [11.082, 4.005, 2.53], [7.463, 5.535, 10.123], [11.317, 6.424, 10.396], [0.86, 2.635, 0.598], [4.013, 6.447, 6.285], [0.304, 8.468, 0.985], [7.551, 5.906, 2.183], [9.655, 9.702, 1.846], [6.094, 0.469, 9.606], [7.938, 10.334, 0.073], [6.349, 1.255, 6.724], [7.767, 8.628, 9.24], [8.564, 0.576, 8.681], [5.36, 3.477, 7.861], [8.406, 1.413, 0.045], [2.342, 4.861, 3.436], [9.871, 7.041, 8.645], [10.18, 6.504, 2.461]], "Ta": [[6.233, 8.155, 8.239], [11.083, 6.76, 0.835], [7.593, 8.594, 11.2], [6.643, 1.711, 10.812], [2.06, 2.556, 6.949], [9.262, 2.346, 8.754], [10.313, 3.956, 5.775], [3.542, 5.94, 4.433], [6.526, 7.277, 2.984], [6.955, 1.814, 2.569], [0.274, 7.306, 5.473], [5.967, 4.428, 9.294], [9.342, 5.76, 10.072]]}}, "structure_relaxed_by_dft": {"cubic_cell_side_angstrom": 11.464, "positions_angstrom": {"Nb": [[9.371, 11.417, 1.091], [9.155, 4.842, 2.456], [5.506, 3.01, 5.839], [1.367, 3.752, 2.174], [11.282, 9.764, 2.865], [3.093, 6.066, 7.872], [2.759, 5.134, 11.193], [8.524, 9.115, 5.226], [0.387, 1.125, 4.083], [1.184, 2.136, 10.272], [7.661, 5.976, 6.285], [1.084, 10.276, 11.352], [6.966, 11.42, 7.739], [0.18, 7.624, 8.739], [3.795, 7.955, 10.423]], "O": [[1.829, 4.01, 9.99], [7.227, 8.816, 3.85], [2.832, 4.34, 7.322], [1.212, 5.616, 0.962], [2.05, 7.099, 4.88], [10.499, 2.294, 4.699], [9.103, 4.525, 4.271], [0.761, 10.76, 4.229], [0.429, 3.493, 6.77], [6.895, 6.343, 4.626], [3.794, 2.191, 6.067], [8.066, 0.4, 2.632], [1.66, 2.128, 3.128], [2.91, 9.433, 10.975], [1.29, 1.283, 5.752], [10.802, 11.123, 11.326], [11.33, 5.471, 5.219], [1.312, 10.503, 1.706], [1.284, 6.526, 7.397], [6.557, 8.148, 1.278], [4.589, 4.419, 4.883], [9.494, 7.504, 5.444], [10.698, 0.478, 2.46], [1.871, 0.446, 10.782], [0.121, 8.204, 3.805], [3.172, 3.935, 0.982], [5.725, 8.22, 10.337], [2.229, 6.929, 9.65], [9.157, 7.539, 11.394], [0.465, 9.132, 9.748], [4.247, 7.776, 8.45], [7.222, 7.974, 6.603], [4.238, 5.357, 9.592], [3.75, 6.744, 0.362], [6.445, 6.086, 7.928], [7.482, 2.934, 9.382], [9.792, 10.023, 4.333], [5.735, 9.924, 7.759], [6.133, 2.168, 4.171], [8.047, 3.263, 2.02], [11.407, 8.46, 6.997], [9.772, 5.107, 0.431], [6.979, 4.218, 6.071], [9.351, 2.614, 7.044], [9.256, 5.182, 6.853], [2.224, 1.802, 8.586], [4.627, 6.939, 3.243], [11.004, 1.787, 9.497], [5.479, 3.303, 10.727], [8.05, 10.489, 6.482], [5.856, 1.422, 1.098], [9.793, 4.118, 9.329], [11.079, 4.005, 2.552], [7.451, 5.546, 10.158], [11.312, 6.409, 10.376], [0.854, 2.697, 0.552], [3.988, 6.494, 6.298], [0.266, 8.493, 0.965], [7.592, 5.919, 2.225], [9.624, 9.686, 1.84], [6.043, 0.465, 9.585], [7.919, 10.34, 0.085], [6.371, 1.319, 6.736], [7.761, 8.69, 9.222], [8.536, 0.525, 8.702], [5.363, 3.559, 7.808], [8.411, 1.41, 11.448], [2.336, 4.847, 3.446], [9.812, 7.018, 8.656], [10.212, 6.506, 2.481]], "Ta": [[6.219, 8.165, 8.239], [11.071, 6.756, 0.834], [7.598, 8.591, 11.186], [6.608, 1.72, 10.779], [2.126, 2.54, 6.921], [9.271, 2.286, 8.819], [10.307, 3.892, 5.808], [3.532, 5.956, 4.439], [6.505, 7.281, 2.98], [6.977, 1.846, 2.546], [0.228, 7.261, 5.483], [5.989, 4.462, 9.274], [9.339, 5.736, 10.074]]}}, "run_times": ["melt and quench on the learned potential PET-MAD-S 1.6, 4 runs (98 atoms): 4,068 to 7,165 s each on 4 vCPUs (AMD EPYC, Intel Xeon).", "r²SCAN+rVV10 relaxation in VASP, 6 runs (98 atoms): 342 to 1,038 s each on 16 vCPUs (AMD EPYC, Intel Xeon).", "r²SCAN response to a field in VASP, 4 runs (98 atoms): 2,227 to 3,409 s each on 16 vCPUs (AMD EPYC, Intel Xeon).", "r²SCAN+rVV10 force constants in VASP, 4 runs (98 atoms): 567 to 1,196 s each on 16 vCPUs (AMD EPYC, Intel Xeon).", "r²SCAN+rVV10 elastic constants in VASP, 6 runs (98 atoms): 1,061 to 1,947 s each on 16 vCPUs (AMD EPYC, Intel Xeon).", "HSE06 levels in VASP, 4 runs (98 atoms): 211 to 349 s each on 16 vCPUs (AMD EPYC).", "r²SCAN optical spectrum in VASP, 4 runs (98 atoms): 539 to 1,105 s each on 16 vCPUs (AMD EPYC, Intel Xeon).", "r²SCAN response to a field in VASP (again, by damped steps, as the Born charges had missed their sum rule), 2 runs (98 atoms): 4,603 to 6,136 s each on 16 vCPUs (AMD EPYC, Intel Xeon).", "melt and quench on the learned potential PET-MAD-S 1.6 (with VASP's single points, to correct its pressure), 2 runs (98 atoms): 8,163 to 8,286 s each on 4 vCPUs (AMD EPYC)."]}